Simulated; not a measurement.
{"formula": "U2Ir2Sn", "space_group": "P4/mbm", "property": "plasma frequency and Fermi velocity", "method": {"name": "r²SCAN", "program": "The DFT code and BoltzTraP2 26.3.1", "known_error": "In our tests on 28 metals, its plasma frequencies missed the measured ones by 13% in the median and were mostly too high, most of all in the magnets Fe and FeSn, at 1.7 and 2.6 times the measured."}, "notes": ["BoltzTraP2 interpolated the bands from 1352 irreducible k-points. The sums over the Fermi surface are at 300 K, without spin–orbit coupling. The plasma frequency is Drude's, unscreened. All electrons are taken to have one mean free path λ, which isn't calculated. Correlations that make electrons heavier are left out.", "In reality an actinide's 5f bands are much changed by spin–orbit coupling and by correlation, which are left out, so these figures are only a rough guide wherever those bands reach the Fermi level.", "These are the figures of the magnetic order that is given, and can change much with that order.", "The remaining notes are on the crystal's structure and ground state.", "A partly filled 5f shell has several states in r²SCAN, and a calculation can end in one that is up to 0.1 eV per atom above the lowest, with another gap and another ranking of the magnetic orders. In our tests, r²SCAN's volumes for metals with moments on uranium ran from 4% too small to 7% too large.", "DFT can miss strong correlation in the 5f bands of uranium, so the real states at the Fermi level may be quite different.", "r²SCAN can give a metal moments that are too large, or that the real one lacks, and can choose the wrong order."], "caution": "The crystal's structure or ground state is in some doubt; see the notes after the results.", "structure": {"cell": {"a": 7.654, "c": 3.615}, "sites": [["U", "4g", 0.1697, 0.6697, 0], ["Ir", "4h", 0.3649, 0.8649, 0.5], ["Sn", "2b", 0, 0, 0.5]], "relaxed_in": "r²SCAN", "starting_structure": "a calculated one from the Materials Project"}, "values": {"plasma_frequency_eV": 1.8, "rms_fermi_velocity_1e5_m_per_s": 1.34, "resistivity_times_mean_free_path_1e-16_ohm_m2": 23.7, "lowest_plasma_frequency_eV": 1.71, "highest_plasma_frequency_eV": 1.98, "resistivity_times_mean_free_path_along_best_axis_1e-16_ohm_m2": 18.7, "resistivity_times_mean_free_path_along_worst_axis_1e-16_ohm_m2": 27.3}, "ground_state": {"method": "r²SCAN", "program": "dft", "energy_above_hull_meV_per_atom": 21, "magnetic_order": "antiferromagnetic"}, "notes_on_the_results": {"notes": ["The plasma frequency is 1.71 eV in the ab plane and 1.98 along c, with a root mean square of 1.80. On their own k-mesh, these sums have 1.46 states per eV and atom at the Fermi level.", "The resistivity times λ is 27.3 × 10⁻¹⁶ Ω m² in the ab plane and 18.7 along c, with a harmonic mean of 23.7.", "The remaining notes are on the crystal's structure and ground state.", "The ground state's moments on uranium are the spins alone, without the orbital moments that spin–orbit coupling brings. The real moments on uranium, and their order, may be quite different, and in many such metals they vanish.", "In its magnetic order, a distortion shifts atoms by up to 0.01 Å, which is averaged out in the structure that is given."]}, "run_times": {"this_property": ["r²SCAN single point with band energies, 18 runs (20 atoms, 256 k-points, spin-polarised): from 1.9 min (bands at 75 k-points) to 7.0 min (bands at 270 k-points) on 16 vCPUs (AMD EPYC), summing to 73 min.", "BoltzTraP2, band interpolation and Boltzmann transport, 5 runs (20 atoms, 32 bands): from 5 s (31 irreducible k-points) to 16 s (1,352 irreducible k-points) on 4 vCPUs, summing to 38 s.", "Together these used 19 vCPU-hours."]}}